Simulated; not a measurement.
{"formula": "K4BeP2", "space_group": "R-3m", "property": "point defect", "of": {"defect": "interstitial H"}, "method": {"name": "DD-RSH-CAM supercell at one k-point, with the atoms held where r²SCAN+rVV10 left them after a search in PBEsol, and corrected for its size", "program": "VASP 6.6.1, with our DFT code for the band gap and the permittivities, and pydefect 0.10.1 for the correction", "known_error": "Hydrogen's levels were 0.13 eV from measured ones on average in eight semiconductors."}, "notes": ["Charges from +1 to −1 were calculated, in a supercell of 56 atoms whose images lie 11.1 Å apart. There, at one mean-value k-point, away from Γ, VASP relaxed eleven defect structures with PBEsol, and then, with r²SCAN+rVV10, the best at each charge that the defect held. A relaxation stops, often at its first step in the second functional, once it is predicted to gain under 4 meV more in the first or 8 meV in the second, and that gain is counted. One that runs out of steps may have up to 50 meV left. The size correction (after Kumagai and Oba) uses a static permittivity of 6.4 to 10.0 by axis.", "Only its likeliest places were calculated, so a lower one may have been missed. Only the nearest neighbours are listed, so longer bonds may be left out.", "The remaining notes are on the crystal's structure and ground state.", "The gap in r²SCAN+rVV10 is typically 20 to 30% too narrow, by our tests."], "caution": "Some of these results are doubtful; see the notes after them.", "structure": {"cell": {"a": 5.529, "c": 25.056}, "sites": [["K", "6c", 0, 0, 0.2085], ["K", "6c", 0, 0, 0.3761], ["Be", "3a", 0, 0, 0], ["P", "6c", 0, 0, 0.0791]], "relaxed_in": "r²SCAN+rVV10", "starting_structure": "a measured one from the Crystallography Open Database"}, "values": {"host_band_gap_eV": 2.67, "stable_charges": null, "transition_levels": [{"charges": "+1/-1", "above_valence_band_eV": null, "below_conduction_band_eV": null}]}, "ground_state": {"method": "r²SCAN+rVV10", "program": "our DFT code", "energy_above_hull_meV_per_atom": 0, "magnetic_order": "none"}, "notes_on_the_results": {"notes": ["VASP then ran DD-RSH-CAM on two of the defect's structures and on the perfect cell, with the atoms held. Those are the states that were stable in r²SCAN or might become so, and the hybrid hasn't tested any other charge. The valence-band top is the perfect cell's highest level, moved by r²SCAN's step from its k-point to the true top, and the gap of 2.7 eV is DD-RSH-CAM's by our DFT code. DD-RSH-CAM's share of exact exchange falls from 100% at short range to 25% at long range, which is the inverse of the crystal's electronic permittivity, and is half way between at 0.4 Å.", "As the Fermi level rises through the gap, the defect's charge seems to go from +1 to −1. (+1/−1) isn't settled: at a charge of 0, the search for a trapped electron found only one that has at most a quarter of its orbital on any one atom, and whose depth this method can't give. Such a carrier can still be a small polaron that one atom shares with its neighbours. By r²SCAN or r²SCAN+rVV10, with the self-interaction taken out, most that we examined had over two thirds of their orbital on seven atoms. Whatever that state's energy, the charges +1 and −1 cross 1.76 eV above the valence-band top and 0.91 eV below the conduction-band bottom, so the donor level is at least that deep. The charge of −1 may not be stable at all, since the state at a charge of 0 may lie lower.", "Counting from the valence-band top, the study from r²SCAN+rVV10's energies, in HSE06's gap of 1.9 eV, has (+1/−1) unsettled at 1.08 eV.", "At a charge of +1, it has 1 P at 1.44 Å. At a charge of −1, it has 8 K at 2.76 to 3.24 Å."]}, "run_times": {"this_property": ["Our DFT code, r²SCAN DFPT permittivity and Born charges with their ground state (7 atoms, 108 k-points, further k-points of its own for the field's response): 9 s on 16 vCPUs (AMD EPYC).", "Our DFT code, RPA@r²SCAN dielectric matrix at one q-point with its ground state (7 atoms, 4 k-points, 922 empty bands, 150 eV screening cutoff): 18 s on 16 vCPUs (Intel Xeon).", "Our DFT code, DD-RSH-CAM single point (7 atoms, 49 k-points): 52 s on 16 vCPUs (Intel Xeon).", "Our DFT code, DD-RSH-CAM's screened stand-in single point with band energies (7 atoms, 49 k-points, bands at 1 k-point): 47 s on 16 vCPUs (Intel Xeon).", "Our DFT code, r²SCAN single point, 2 runs (7 atoms): 3 s (49 k-points) and 6 s (196 k-points) on 4 vCPUs (AMD EPYC).", "Our DFT code, r²SCAN single point with band energies, 2 runs (7 atoms, 49 k-points): 3 s (bands at 9 k-points) and 7 s (bands at 36 k-points) on 4 vCPUs (AMD EPYC).", "Our DFT code, HSE06 single point with band energies (7 atoms, 49 k-points, bands at 1 k-point): 20 s on 16 vCPUs (Intel Xeon).", "Our DFT code, r²SCAN single point with band energies (7 atoms, 108 k-points, bands at 4 k-points): 5 s on 4 vCPUs (Intel Xeon).", "Our DFT code, r²SCAN DFPT Γ-point phonons, permittivity and Born charges with their ground state (7 atoms, 108 k-points, further k-points of its own for the field's response): 24 s on 16 vCPUs (Intel Xeon).", "pydefect, finite-size charge corrections, 19 runs: 2 to 3 s each on 4 vCPUs, summing to 43 s.", "Its runs, timed or not, include those on the perfect crystal, and the semilocal search for the defect's structures."]}}